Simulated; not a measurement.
{"formula": "PdAuGa", "space_group": "P-62m", "property": "orbital make-up of the electronic states", "method": {"name": "r²SCAN, with Löwdin's projections of the states", "program": "our DFT code", "known_error": "In our tests on 61 crystals, our DFT code and VASP agreed within 0.05 eV on a centre and 1 point on a share nine times in ten, but another choice of orbitals often changes a share by 10 to 60% of itself, and typically moves a centre by 0.1 eV, or by 0.3 for an early metal's d and 0.7 for a metal's p."}, "notes": ["Our DFT code projects the states on free atoms' orbitals, made orthogonal by Löwdin's method, and our own script averages over energy, so counts and shares are approximate.", "A shell's centre is the mean energy of the middle 80% of its filled states, over all its element's atoms, and its marks are the means around their 10% and 90% points. Its count includes its share of the bonds, so a formally empty shell has one too.", "Energies are from the Fermi level, and states are counted down to −12 eV, or −17 for Ga 4s and Ga 4p. A shell may have gaps between its marks, so its centre is a mean and needn't be a level. Weight in a distant band can pull a mark far out, and the centre too.", "Densities of states are of both spins, and are converged to about 5%, except beside narrow peaks and in dips. Those at the Fermi level are averaged over about 0.1 eV, so beside a steep edge they take in its tail.", "The rest of the states lies in shells that aren't named, such as most elements' outer s, or in no orbital, as between the atoms. Most metals' empty p shells aren't projected on, so their neighbours' counts and shares take in part of that weight.", "These states are calculated without spin–orbit coupling, which would split Au 5d."], "values": {"filled_shells": {"Pd 4d": {"electrons_per_atom": 9.3, "centre_eV": -3.22, "lower_mark_eV": -5.6, "upper_mark_eV": -1.8}, "Au 5d": {"electrons_per_atom": 9.6, "centre_eV": -4.87, "lower_mark_eV": -6.3, "upper_mark_eV": -2.8}, "Ga 4s": {"electrons_per_atom": 1.3, "centre_eV": -7.02, "lower_mark_eV": -9.4, "upper_mark_eV": -1.2}, "Ga 4p": {"electrons_per_atom": 2.3, "centre_eV": -4.1, "lower_mark_eV": -7.3, "upper_mark_eV": -0.7}}, "states_at_the_fermi_level_per_eV_per_atom": 0.18, "mean_states_per_eV_per_atom_in_ranges_from_the_fermi_level": {"−1.5 to 0 eV": 0.34, "−0.3 to 0 eV": 0.21, "0 to 0.3 eV": 0.17, "0 to 1.5 eV": 0.23}, "shares_at_the_fermi_level_percent": {"Ga 4p": 41, "Pd 4d": 22, "Ga 4s": 14, "Au 5d": 9, "the rest": 15}, "states_at_the_fermi_level_per_eV_per_atom_of_its_element": {"Pd 4d": 0.12, "Au 5d": 0.05, "Ga 4s": 0.074, "Ga 4p": 0.22}}, "structure": {"cell": {"a": 6.948, "c": 3.394}, "sites": [["Pd", "3f", 0.2757, 0, 0], ["Au", "3g", 0.6138, 0, 0.5], ["Ga", "1b", 0, 0, 0.5], ["Ga", "2c", "1/3", "2/3", 0]], "relaxed_in": "r²SCAN", "starting_structure": "a calculated one from the Alexandria database"}, "ground_state": {"method": "r²SCAN", "program": "our DFT code", "energy_above_hull_meV_per_atom": 0, "magnetic_order": "none"}, "notes_on_the_results": {"notes": ["Within 1.5 eV of the Fermi level the density of states, per eV and atom and averaged over about 0.1 eV, is highest (0.48) at −1.35 eV. Within 1.5 eV of the Fermi level it is lowest (0.12) at +0.65 eV."]}, "run_times": {"this_property": ["Our DFT code, r²SCAN single point with density of states (9 atoms, 396 k-points, 2,299-point k-mesh for the density of states): 55 s on 4 vCPUs (AMD EPYC)."]}}